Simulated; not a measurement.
{"formula": "FeMo3S4", "space_group": "P-1", "property": "orbital make-up of the electronic states", "method": {"name": "r²SCAN, with Löwdin's projections of the states", "program": "our DFT code", "known_error": "In our tests on 61 crystals, our DFT code and VASP agreed within 0.05 eV on a centre and 1 point on a share nine times in ten, but another choice of orbitals often changes a share by 10 to 60% of itself, and typically moves a centre by 0.1 eV, or by 0.3 for an early metal's d and 0.7 for a metal's p."}, "notes": ["Our DFT code projects the states on free atoms' orbitals, made orthogonal by Löwdin's method, and our own script averages over energy, so counts and shares are approximate.", "A shell's centre is the mean energy of the middle 80% of its filled states, over all its element's atoms, and its marks are the means around their 10% and 90% points. Its count includes its share of the bonds, so a formally empty shell has one too.", "Energies are from the valence-band top, and states are counted down to −12 eV, or −17 for Mo 4d and S 3p. A shell may have gaps between its marks, so its centre is a mean and needn't be a level. Weight in a distant band can pull a mark far out, and the centre too.", "The shares of the highest filled and the lowest empty state are means over any states that are degenerate with them. Those within 0.3 eV can differ, since a flatter band nearby can outweigh that state.", "The rest of the states lies in shells that aren't named, such as most elements' outer s, or in no orbital, as between the atoms. Most metals' empty p shells aren't projected on, so their neighbours' counts and shares take in part of that weight.", "The remaining notes are on the crystal's structure and ground state.", "r²SCAN's large moments can open a gap in a chalcogenide or pnictide of Fe, Co or Ni that is really a metal, as FeSe is, though a real gap may also be over twice as wide.", "r²SCAN can choose the wrong magnetic order, or give one to a crystal that really has none.", "r²SCAN puts the magnetic metals Cr, Fe and Co too low in energy beside many of their compounds, so this crystal's energy above the hull may be too high."], "structure": {"cell": {"a": 6.486, "b": 6.517, "c": 6.527, "alpha": 98.12, "beta": 91.66, "gamma": 95.43}, "sites": [["Fe", "2i", -0.0119, 0.1486, 0.4102], ["Mo", "2i", 0.2256, 0.4107, 0.0476], ["Mo", "2i", 0.4163, 0.5376, 0.728], ["Mo", "2i", 0.4558, 0.7765, 0.0989], ["S", "2i", 0.1394, 0.7223, 0.8885], ["S", "2i", 0.2042, 0.187, 0.7122], ["S", "2i", 0.2658, 0.6397, 0.3819], ["S", "2i", 0.3608, 0.1401, 0.2262]], "relaxed_in": "r²SCAN", "starting_structure": "a measured one from the Crystallography Open Database"}, "values": {"filled_shells": {"Fe 3d": {"electrons_per_atom": 6.4, "centre_eV": -3.5, "lower_mark_eV": -5.6, "upper_mark_eV": -0.9}, "Mo 4d": {"electrons_per_atom": 5.2, "centre_eV": -2.7, "lower_mark_eV": -7.1, "upper_mark_eV": -0.6}, "S 3p": {"electrons_per_atom": 4.6, "centre_eV": -4.29, "lower_mark_eV": -6.4, "upper_mark_eV": -1.7}}, "shares_within_0.3_eV_of_the_valence_band_top_percent": {"Mo 4d": 59, "S 3p": 23, "Fe 3d": 14, "the rest": 5}, "shares_within_0.3_eV_of_the_conduction_band_bottom_percent": {"Fe 3d": 70, "Mo 4d": 19, "S 3p": 6, "the rest": 5}, "shares_of_the_highest_filled_state_percent": {"Mo 4d": 59, "S 3p": 24, "Fe 3d": 11, "the rest": 6}, "shares_of_the_lowest_empty_state_percent": {"Fe 3d": 57, "Mo 4d": 28, "S 3p": 8, "the rest": 7}}, "ground_state": {"method": "r²SCAN", "program": "our DFT code", "energy_above_hull_meV_per_atom": 23, "magnetic_order": "antiferromagnetic"}, "run_times": {"this_property": ["Our DFT code, r²SCAN single point with density of states (32 atoms, 75 k-points, 405-point k-mesh for the density of states, spin-polarised): 2.8 min on 16 vCPUs (AMD EPYC)."]}}